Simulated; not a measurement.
{"subject": "A step of wet etching: the Si–H bond of SiH(CH₃)₂–H, attacked in water by water, with 3 further water molecules", "context": "The cluster is a free molecule that stands for one site of hydrogen-rich SiC or SiCO, with no lattice to hold it. The etchant is met in rinses and every aqueous bath. Clusters and etchants are crossed systematically, so this needn't be a workable etch, and one step's rate isn't a film's etch rate.", "cluster_smiles": "C[SiH:1](C)[H:2]", "etchant_smiles": "[OH2:3]", "numbered_atoms": "1 is the centre, 2 leaves it, and 3 or an atom like it attacks. Protons on N, O, S and halogens are free to move, so the names are of the starting forms.", "total_charge": 0, "method": {"search": "A learned potential (OrbMol-v2), with a correction for the solvent that we fitted to DFT, searched at random for the complexes, intermediates and saddles, with protons passing directly or by way of the other molecules. It kept only paths on which the named etchant breaks the named bond, though a water may bind the centre too, and which leave the cluster's other bonds whole. So an attack by another of the molecules, on another bond or on a capping group may be faster. Most of that search ran on a quicker network that we taught to copy the potential, which then refined the lowest. All structures are closed shells, so no path by way of radicals, or of the solid's own electrons and holes, was searched.", "structures_and_vibrations": "B3LYP-D4 in PySCF, in a C-PCM continuum of water with SMD's radii (but at least 2 Å for metals), then converged the lowest candidates, followed each saddle downhill to both its ends by relaxations in short steps, and gave the vibrations, by differences of its forces. Its basis is def2-SVP on H to F, and def2-TZVP on heavier atoms without the main groups' f functions, with diffuse functions on N, chalcogens and halogens. Every structure, vibration and energy here is from DFT or beyond. ", "energies": "Final energies are single points by PySCF, in the def2-TZVPD basis with density fitting, in SMD's continuum of water at 25 °C, with SMD18's radii for Br and I and at least 2 Å for each metal. Elements past Kr have def2's scalar-relativistic core potentials, and there is no other relativity, no spin–orbit coupling and no counterpoise correction. The second continuum is C-PCM, with 1.2 times the van der Waals radii (1.32 Å for H, and at least 2.4 Å for metals) and no surface tensions. The values in a vacuum are on the same structures. There most ions with two or more negative charges don't bind their last electrons, which only the basis holds in. CCSD(T) is a composite estimate of its basis limit in a vacuum, with ωB97M-V's solvation energy added: Hartree–Fock in quadruple zeta, MP2's correlation extrapolated from triple and quadruple zeta (both by PySCF), and Psi4's DLPNO-CCSD(T) less its local MP2 in triple zeta, with its normal cut-offs, but for a tight one on pairs and looser ones on triples. The bases are jun-cc-pV(n+d)Z for H, B to F and Al to Cl, cc-pwCVnZ for the d block, and aug-cc-pwCVnZ less its highest diffuse shell for the heavier p block, with core potentials from Cu on. The d block's outer cores and the heavier p block's d shells are correlated, and other cores are frozen. On 14 small reactions of ours, the local approximation was 0.014 eV (0.6% of their mean size) from canonical CCSD(T) on average, and at most 0.04 eV (3%), and bound every complex a little too weakly.", "charges_and_bond_orders": "Charges, Wiberg's bond orders (both in intrinsic atomic orbitals) and frontier levels are ωB97M-V's in SMD. Atoms are numbered by their lines in that point's own structure, and angles are in degrees.", "free_energies": "A free energy adds to each method's energy the zero-point and thermal terms of a rigid rotor and harmonic oscillator, with Grimme's free-rotor entropy for soft modes, at 1 mol/L. Each state is the lowest arrangement that was found for it, with no symmetry number or entropy of conformers, so values are for one bond. Changes of conformer and of hydrogen bonds, the moves of protons away from an intermediate's centre or within the reactants' and products' complexes, and a metal's uptake of water are all taken to be fast.", "barriers_and_rates": "The barrier is the largest rise in free energy along the path, from the separate reactants, their complex, or any intermediate that is reached before that rise's top. B3LYP-D4, with estimated thermal terms, judges which minima off the path are so reached. But where such a minimum seemed deep enough to raise the barrier, and its way in lay within about 30 kJ/mol of that top, ωB97M-V at 25 °C settles it for all methods. Every method's barrier is along the path that is lowest by ωB97M-V, which needn't be its own lowest. Rates are Eyring's, with no tunnelling or recrossing. The continuum is that of pure water at 25 °C at every temperature, which is a rough stand-in for a hot or concentrated bath, and its own entropy is counted in the energy. Bringing molecules together costs a gas's entropy here, so a barrier from the separate reactants probably grows too fast with temperature, by roughly 15 kJ/mol in 100 K, and these rates give no reliable activation energy."}, "known_errors": "These calculations missed their check against measurements, in every method. On 31 measured rates of molecules in water, ωB97M-V's barriers are 13 kJ/mol (17%) off on average, which is over a hundredfold in rate. It orders 49 of 53 clearly different pairs of molecules' rates rightly, but its differences are about as far off as the measured ones are large. Against 19 etch rates of Si, Ge and their compounds, each taken as one site's barrier, it's 27 kJ/mol (30%) off, and orders only 16 of 21 clear pairs rightly, so it doesn't predict selectivities. Its 22 activation energies are 30 kJ/mol (51%) too low on average. No molecule tested an oxidation, fluoride's attack on Si, or any bond of Si or Ge but Si–O, and nothing tested HfO₂, ZrO₂, a low-k film or any III–V compound but AlN. For Si–Si and Si–H bonds, ωB97M-V's barriers are 4 kJ/mol (5%) off on average against five etch rates of silicon, in baths with no oxidant. In our own tests, three new searches in place of the one, with an earlier and less thorough way of following them up, moved 102 barriers by 4 kJ/mol (6%) on average, 13 of them by over 10, and by at most 26. Converging and vibrating the structures again in a triple-zeta basis on every atom moved 21 smaller cases' barriers by 1.2 kJ/mol (1.4%) on average, and by at most 4. The forces leave out the grid's response. Adding it, on a finer grid, moved 34 structures' free energies by 0.3 kJ/mol on average (0.4% of a typical barrier), and by at most 3.", "separate_reactants": {"about": "The zero of every level is the cluster alone at 1 mol/L, and the etchant together with its waters at 13.8 mol/L, which is pure water's 55.3 shared among such clusters, each in the continuum.", "cluster": {"centre": "Si2", "centre's_charge": 1.04, "centre's_neighbours": [{"atoms": "Si2–H7", "group": "H, which leaves", "length_ang": 1.493, "bond_order": 0.93, "charge": -0.18}, {"atoms": "Si2–C1", "group": "CH₃", "length_ang": 1.872, "bond_order": 0.89, "charge": -0.89, "angle_from_the_leaving_atom": 110}, {"atoms": "Si2–C3", "group": "CH₃", "length_ang": 1.872, "bond_order": 0.89, "charge": -0.89, "angle_from_the_leaving_atom": 110}, {"atoms": "Si2–H8", "group": "H", "length_ang": 1.493, "bond_order": 0.93, "charge": -0.18, "angle_from_the_leaving_atom": 107}], "highest_filled_eV": -10.871, "lowest_empty_eV": 1.347}, "etchant_with_its_waters": {"molecules": "4 H₂O", "highest_filled_eV": -11.552}}, "mechanism": "direct: no adduct of the new group was found to lie on the path", "lowest_path_found": [{"point": "the reactants' complex", "molecules": "SiC₂H₈ + 4 H₂O", "free_energy_at_25_C_kJ_per_mol": {"ωB97M-V": 21.6, "PBE0-D3(BJ)": 19.4, "r²SCAN-D4": 20.8, "LC-ωPBE-D3(BJ)": 21.3, "CCSD(T)": 23.1, "ωB97M-V in C-PCM": 28.6}, "energy_without_thermal_terms_by_ωB97M-V_kJ_per_mol": -15.4, "centre": "Si2", "centre's_charge": 1.03, "centre's_neighbours": [{"atoms": "Si2–H4", "group": "H, which leaves", "length_ang": 1.494, "bond_order": 0.92, "charge": -0.19}, {"atoms": "Si2–C1", "group": "CH₃", "length_ang": 1.871, "bond_order": 0.89, "charge": -0.89, "angle_from_the_leaving_atom": 109}, {"atoms": "Si2–C3", "group": "CH₃", "length_ang": 1.87, "bond_order": 0.89, "charge": -0.89, "angle_from_the_leaving_atom": 110}, {"atoms": "Si2–H12", "group": "H", "length_ang": 1.492, "bond_order": 0.93, "charge": -0.17, "angle_from_the_leaving_atom": 106}]}, {"point": "saddle 1", "what": "Between the two ends of its descents, Si2–O7 forms, Si2–H4 breaks, H17 moves from O5 to O8, H18 moves from O6 to O5, H20 moves from O7 to O6 and H23 moves from O8 to H4.", "unstable_mode_per_cm": "692i", "that_mode_mostly_changes": ["O8–H17", "O5–H17"], "free_energy_at_25_C_kJ_per_mol": {"ωB97M-V": 149.4, "PBE0-D3(BJ)": 139.3, "r²SCAN-D4": 129.5, "LC-ωPBE-D3(BJ)": 147.3, "CCSD(T)": 164.2, "ωB97M-V in C-PCM": 157.6}, "energy_without_thermal_terms_by_ωB97M-V_kJ_per_mol": 113.8, "centre": "Si2", "centre's_charge": 1.15, "centre's_neighbours": [{"atoms": "Si2–H4", "group": "H, which leaves", "length_ang": 1.698, "bond_order": 0.54, "charge": -0.35}, {"atoms": "Si2–C1", "group": "CH₃", "length_ang": 1.889, "bond_order": 0.83, "charge": -0.88, "angle_from_the_leaving_atom": 91}, {"atoms": "Si2–C3", "group": "CH₃", "length_ang": 1.899, "bond_order": 0.82, "charge": -0.89, "angle_from_the_leaving_atom": 89}, {"atoms": "Si2–O7", "group": "OH", "length_ang": 1.856, "bond_order": 0.45, "charge": -0.93, "hydrogen_bonds_accepted": 1, "angle_from_the_leaving_atom": 168}, {"atoms": "Si2–H12", "group": "H", "length_ang": 1.5, "bond_order": 0.87, "charge": -0.23, "angle_from_the_leaving_atom": 85}], "other_changing_bonds": [{"atoms": "H4–H23", "length_ang": 1.317, "bond_order": 0.16}, {"atoms": "O5–H17", "length_ang": 1.193, "bond_order": 0.44}, {"atoms": "O5–H18", "length_ang": 1.025, "bond_order": 0.66}, {"atoms": "O6–H18", "length_ang": 1.566, "bond_order": 0.18}, {"atoms": "O8–H17", "length_ang": 1.23, "bond_order": 0.4}, {"atoms": "O8–H23", "length_ang": 1.043, "bond_order": 0.65}]}, {"point": "the products' complex", "molecules": "SiC₂H₈O + H₂ + 3 H₂O", "free_energy_at_25_C_kJ_per_mol": {"ωB97M-V": -56.4, "PBE0-D3(BJ)": -50.4, "r²SCAN-D4": -59.8, "LC-ωPBE-D3(BJ)": -52.9, "CCSD(T)": -55.0, "ωB97M-V in C-PCM": -57.9}, "energy_without_thermal_terms_by_ωB97M-V_kJ_per_mol": -72.1, "centre": "Si2", "centre's_charge": 1.42, "centre's_neighbours": [{"atoms": "Si2–H4", "group": "H₂, which leaves", "length_ang": 4.574, "bond_order": 0, "charge": 0.01}, {"atoms": "Si2–C1", "group": "CH₃", "length_ang": 1.859, "bond_order": 0.86, "charge": -0.91}, {"atoms": "Si2–C3", "group": "CH₃", "length_ang": 1.863, "bond_order": 0.83, "charge": -0.92}, {"atoms": "Si2–O8", "group": "OH", "length_ang": 1.673, "bond_order": 0.73, "charge": -0.9, "hydrogen_bonds_accepted": 1}, {"atoms": "Si2–H12", "group": "H", "length_ang": 1.493, "bond_order": 0.88, "charge": -0.21}], "imaginary_modes_counted_as_real_per_cm": ["30i"]}], "barrier": {"at_25_C_kJ_per_mol": {"ωB97M-V": 149.4, "PBE0-D3(BJ)": 139.3, "r²SCAN-D4": 129.5, "LC-ωPBE-D3(BJ)": 147.3, "CCSD(T)": 164.2, "ωB97M-V in C-PCM": 157.6}, "range_over_the_methods_kJ_per_mol": 34.7, "that_range_as_percent_of_ωB97M-V's_barrier": 23, "by_ωB97M-V_it_runs": "from the separate reactants to saddle 1", "its_parts_by_ωB97M-V_kJ_per_mol": {"energy_in_a_vacuum": 144.5, "the_continuum": -30.7, "zero_point_energy": -7.4, "thermal_enthalpy": -3.8, "minus_T_times_entropy": 46.9}, "the_same_rise_by_the_structures'_B3LYP-D4_kJ_per_mol": 163.2}, "rates": [{"celsius": 25, "barrier_by_ωB97M-V_kJ_per_mol": 149.4, "log10_of_the_rate_per_second_in_pure_water": {"ωB97M-V": -13.4, "PBE0-D3(BJ)": -11.6, "r²SCAN-D4": -9.9, "LC-ωPBE-D3(BJ)": -13.0, "CCSD(T)": -16.0, "ωB97M-V in C-PCM": -14.8}}, {"celsius": 80, "barrier_by_ωB97M-V_kJ_per_mol": 158.6, "log10_of_the_rate_per_second_in_pure_water": {"ωB97M-V": -10.6, "PBE0-D3(BJ)": -9.1, "r²SCAN-D4": -7.6, "LC-ωPBE-D3(BJ)": -10.3, "CCSD(T)": -12.8, "ωB97M-V in C-PCM": -11.8}}, {"celsius": 160, "barrier_by_ωB97M-V_kJ_per_mol": 172.1, "log10_of_the_rate_per_second_in_pure_water": {"ωB97M-V": -7.8, "PBE0-D3(BJ)": -6.6, "r²SCAN-D4": -5.4, "LC-ωPBE-D3(BJ)": -7.5, "CCSD(T)": -9.6, "ωB97M-V in C-PCM": -8.8}}], "net_reaction": {"about": "That bond's reaction with the neutral reagent, between separate molecules in the continuum with no explicit water, each at 1 mol/L but for water, which is pure. Against eight measured equilibria, ωB97M-V's net reactions are 28 kJ/mol (109%) too favourable for the four in which HF replaces a borate's OH, and 6 (47%) off on average for the rest.", "smiles": "C[SiH2]C + O >> C[SiH](C)O + [H][H]", "free_energy_at_25_C_kJ_per_mol": {"ωB97M-V": -73.4, "PBE0-D3(BJ)": -65.4, "r²SCAN-D4": -77.6, "LC-ωPBE-D3(BJ)": -68.9, "CCSD(T)": -71.5, "ωB97M-V in C-PCM": -80.2}, "energy_without_thermal_terms_by_ωB97M-V_kJ_per_mol": -60.0}, "other_saddles_or_held_points": {"about": "These are the structures' own B3LYP-D4 energies, with no thermal terms, above the reactants' complex. None is on the paths above.", "list": [{"between": ["the reactants' complex", "an adduct"], "is_a_saddle": true, "energy_kJ_per_mol": 142.4, "changing_bonds_ang": ["O–H 1.55", "O–H 1.02", "O–H 1.26", "O–H 1.16"]}, {"between": ["the products' complex", "an adduct"], "is_a_saddle": true, "energy_kJ_per_mol": 143.8, "changing_bonds_ang": ["Si–H 1.69", "H–H 1.31", "O–H 1.04", "O–H 1.23", "O–H 1.19"]}]}, "starts_in_the_search": 9086, "series": ["Si–H, with H or CH₃ on the centre, in which what changes is the number of CH₃ groups on the centre", "SiH(CH₃)₂–H with each etchant"], "structures_ang": {"the separate cluster": ["C -1.147 -0.919 -0.594", "Si -0.358 0.607 0.149", "C 1.472 0.369 0.459", "H -1.038 -1.781 0.085", "H -2.223 -0.763 -0.779", "H -0.668 -1.176 -1.553", "H -0.563 1.769 -0.764", "H -1.041 0.948 1.431", "H 1.641 -0.469 1.155", "H 1.925 1.274 0.895", "H 1.999 0.141 -0.483"], "the reactants' complex": ["C -1.945 -0.737 -2.136", "Si -1.131 0.899 -1.734", "C 0.705 0.714 -1.435", "H -1.781 1.490 -0.526", "O 2.410 -1.217 1.496", "O -0.246 -1.923 1.410", "O -0.938 0.636 2.146", "O 1.708 1.394 2.012", "H -1.493 -1.184 -3.037", "H -3.025 -0.612 -2.318", "H -1.817 -1.446 -1.302", "H -1.368 1.866 -2.844", "H 1.161 1.671 -1.134", "H 0.892 -0.021 -0.636", "H 1.211 0.362 -2.349", "H 2.826 -1.673 2.244", "H 1.486 -1.570 1.458", "H -0.593 -1.024 1.636", "H -0.546 -2.088 0.503", "H -1.422 1.080 1.432", "H -0.020 1.002 2.094", "H 1.875 1.896 1.200", "H 2.051 0.485 1.822"], "saddle 1": ["C -2.522 1.512 0.247", "Si -0.946 0.481 0.114", "C 0.170 0.858 -1.376", "H -0.084 1.641 1.005", "O 2.430 -1.393 0.533", "O 0.450 -2.576 -0.645", "O -1.691 -1.033 -0.656", "O 2.071 0.808 1.477", "H -2.930 1.457 1.271", "H -3.308 1.162 -0.443", "H -2.319 2.574 0.033", "H -0.582 -0.451 1.231", "H 0.359 1.940 -1.465", "H -0.264 0.497 -2.323", "H 1.150 0.364 -1.259", "H 3.120 -1.311 -0.146", "H 2.219 -0.312 0.991", "H 1.621 -1.831 0.082", "H 0.228 -3.395 -0.175", "H -0.407 -2.039 -0.677", "H -2.037 -0.895 -1.551", "H 2.148 0.744 2.444", "H 1.124 1.199 1.288"], "the products' complex": ["C -1.173 2.523 -0.398", "Si -1.033 0.848 -1.191", "C -2.026 -0.452 -0.301", "H -0.636 0.806 3.366", "O 1.979 -2.474 0.915", "O 1.832 0.245 1.289", "O 1.238 -2.118 -1.701", "O 0.592 0.449 -1.167", "H -0.848 2.482 0.655", "H -0.554 3.268 -0.924", "H -2.220 2.871 -0.419", "H -1.479 0.918 -2.614", "H -1.724 -0.515 0.757", "H -3.102 -0.212 -0.338", "H -1.882 -1.444 -0.761", "H 2.888 -2.772 1.071", "H 1.976 -1.512 1.146", "H 1.180 0.490 1.964", "H -0.791 1.237 2.757", "H 1.568 -2.345 -0.795", "H 2.002 -2.232 -2.287", "H 1.379 0.414 0.427", "H 0.835 -0.473 -1.449"]}, "run_times": ["search by a learned potential (OrbMol-v2) plus a model of solvation, 4 runs (11 to 23 atoms): 17 to 930 s each on 16 vCPUs (AMD EPYC).", "convergence of saddles, with the descents to their ends, by B3LYP-D4 in C-PCM water, in PySCF, 3 runs (23 atoms): 350 to 445 s each on 8 vCPUs (AMD EPYC, Intel Xeon).", "relaxation of the lowest candidates by B3LYP-D4 in C-PCM water, in PySCF, 2 runs (23 atoms): 261 to 358 s each on 8 vCPUs (AMD EPYC).", "vibrations by B3LYP-D4 in C-PCM water, in PySCF, 3 runs (23 atoms): 327 to 339 s each on 16 vCPUs (AMD EPYC, Intel Xeon).", "def2-TZVPD single points in PySCF, in four functionals in SMD water, and in ωB97M-V also in C-PCM and a vacuum, 10 runs (2 to 23 atoms): 5 to 527 s each on 4 vCPUs (AMD EPYC, Intel Xeon).", "relaxation of the lowest candidates by B3LYP-D4 in C-PCM water, in PySCF, 5 runs (2 to 12 atoms): 12 to 133 s each on 4 vCPUs (AMD EPYC, Intel Xeon).", "vibrations by B3LYP-D4 in C-PCM water, in PySCF, 5 runs (2 to 12 atoms): 4 to 235 s each on 4 vCPUs (AMD EPYC, Intel Xeon).", "search by a learned potential (OrbMol-v2) plus a model of solvation, 2 runs (2 to 3 atoms): 10 to 13 s each on 4 vCPUs (AMD EPYC)."]}